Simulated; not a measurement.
{"material": "amorphous SiO₂/largely crystalline HfO₂ with an oxide layer of 75% C and 25% Dy", "family": "dipole layers between amorphous silica and largely crystalline hafnia", "design": {"dopant": "Dy", "codopant": "C", "share": 75}, "added_cations_1e14_per_cm2": {"C": 5.44, "Dy": 1.81}, "method": "Learned potentials made this structure. NEP89 quenched the two films, and PET-MAD relaxed them, and then, with every mass set to 25 u, melted the middle of the stack at 5000 K, held it at 3200 K for 4.5 ps, cooled it to 1400 K in 9 ps and then to 100 K, and relaxed it. r²SCAN in our DFT code at 500 eV (PAW, Γ point, dipole correction) then relaxed it for up to 12 steps, towards 0.12 eV/Å. Atoms tagged 0 stayed where the potentials put them, and those tagged 2 moved as one body. The undoped stacks' and crystalline oxides' values were calculated beforehand in our DFT code, with the same PAW files. A threshold shift is the vacuum step of a blank, which is the same stack with a layer of HfO₂, less this stack's. The learned potential is poor for open 4f shells, so it melted Y in place of Dy, and only the DFT relaxation tells the two apart. There Dy is trivalent, with its 4f electrons held in the core, so their levels are left out of the gap. In trials with C alone, no chain of bonds joined the silica to the hafnia in 12 of 16 cells. The shift of such a cell is that of two separate faces with the oxide between them, and not of a bonded gate stack. About half of the carbon was free CO₂.", "check_against_measurements": "This method missed its check: for six elements, differences between mean shifts were 0.32 V off, where 0.25 was allowed and predicting no change gives 0.44. That supports a large change's direction, and not its size. The other quantities are unchecked. No measured shift was compared for C. Measured with Dy alone, in other stacks: about −0.25 V from a 1 nm cap, of which an unknown share reached the interface (Van Elshocht et al., Journal of Vacuum Science and Technology B 27, 209, 2009).", "limits": "There is no silicon channel, gate metal or fixed charge, and the layer was put at the interface by hand. The potentials have no explicit long-range electrostatics. PET-MAD's energies favour large dipoles more than r²SCAN's do, so it probably exaggerates differences between layers. The slab's free faces can set its gap. The melt's height is fixed by an assumed volume for each oxide, which the added thickness mostly repeats.", "note": "This is one small glass. Its step scatters from glass to glass by 0.6 to 1.2 V, depending on the layer, so only the mean of many is a prediction. A state's shares are as our DFT code divides it among the atoms, and another division would give other shares.", "caution": "Some of these results are doubtful; see the notes after them.", "zero_of_the_shifts": "The blank only adds HfO₂ to HfO₂, which should shift nothing, yet its vacuum step lies 0.26 ± 0.05 V from that of the stack with no layer, for an unknown cause. So the zero of these shifts is unsure by about that much, and those from the blank were mostly more negative than the measured ones.", "r2SCAN": {"vacuum_step_hafnia_less_silica_eV": -2.108, "slab_gap_eV": 3.536, "highest_filled_state_shares": {"Si": 0.01, "O": 0.94, "Hf": 0.03, "C": 0.0, "Dy": 0.01}, "lowest_empty_state_shares": {"Si": 0.0, "O": 0.39, "Hf": 0.6, "C": 0.0, "Dy": 0.0}, "threshold_shift_V": 0.86, "largest_force_left_eV_per_angstrom": 0.278, "dopants": {"C": {"effective_coordination_number": 2.32, "oxygen_bond_angstrom": 1.198, "share_of_its_oxygens_on_Si": 0.0, "share_of_its_oxygens_on_Hf": 0.43}, "Dy": {"effective_coordination_number": 5.12, "oxygen_bond_angstrom": 2.256, "share_of_its_oxygens_on_Si": 0.36, "share_of_its_oxygens_on_Hf": 0.64}}, "Si_O_Si_bridges": 45, "oxygens_on_one_Si": 6, "O_O_bonds": 0}, "structure_from_the_learned_potentials": {"cell_angstrom": [10.5, 10.5, 30.0], "elements": "Si O O O O O O Si O Si O O Si O Si Si O O O O O O O Si O Si Si Si O Si O O Si O Si O O O Si Si O O O O O O Si Si O O O O O O Si Si O O O O O Si Si O O O O Si O Si O Si Hf O O Hf O O Hf Hf Hf O O Hf O O Hf O O O O O O Hf Hf O O Hf O O O O O O O O Hf O O Hf O O Hf Hf O O Hf O O O O O O Hf O Hf O O O Hf O O O Hf Hf Hf Hf O O O O O Hf Hf C O O O O C O C O O O O O C O O O C Dy O Dy C O", "tags": "11101010101011101001100101010110001111101001011000011100110100110100000121111222111222112121221211121112111222122122121122212111121221212121222211111111111111111111111", "positions_angstrom": [[7.326, 4.112, 12.119], [2.354, 10.436, 11.44], [3.259, 5.867, 13.105], [4.388, 4.452, 6.116], [2.388, 7.713, 11.6], [7.135, 4.186, 6.049], [1.767, 2.62, 11.688], [8.097, 5.47, 6.425], [6.746, 2.62, 12.223], [2.338, 1.19, 5.861], [6.506, 0.932, 9.852], [5.652, 2.505, 7.494], [5.572, 7.488, 9.711], [7.036, 6.78, 9.786], [9.811, 5.548, 12.26], [0.326, 8.301, 8.486], [8.063, 9.419, 11.088], [5.387, 7.601, 8.094], [7.51, 8.94, 7.027], [6.152, 0.116, 12.32], [6.478, 5.024, 13.188], [2.685, 3.723, 7.829], [7.8, 0.941, 7.618], [1.339, 3.888, 10.724], [9.202, 10.196, 5.472], [5.643, 1.577, 12.8], [0.176, 9.542, 5.803], [3.196, 6.286, 11.531], [9.549, 5.746, 5.724], [2.857, 1.486, 11.271], [9.066, 6.908, 11.728], [5.148, 8.707, 5.832], [6.307, 1.23, 8.266], [0.181, 9.492, 7.418], [1.642, 9.019, 11.028], [2.876, 4.758, 16.26], [9.532, 8.107, 9.41], [4.521, 6.628, 10.61], [7.307, 5.302, 9.171], [5.132, 10.328, 6.088], [8.8, 4.362, 12.734], [1.743, 5.409, 5.888], [5.978, 4.854, 8.33], [2.536, 5.014, 10.715], [0.517, 6.892, 7.696], [3.26, 1.716, 9.692], [6.774, 5.183, 14.801], [0.481, 6.482, 6.122], [0.49, 7.967, 5.336], [2.345, 2.781, 5.403], [3.814, 0.568, 5.543], [5.608, 8.982, 10.321], [1.573, 8.777, 9.416], [0.053, 4.797, 11.027], [2.765, 4.144, 6.258], [6.256, 7.944, 6.764], [7.442, 4.394, 10.509], [5.518, 4.426, 15.518], [8.501, 5.274, 8.0], [4.155, 1.804, 12.165], [6.557, 0.323, 5.426], [7.849, 10.387, 6.356], [6.62, 10.116, 10.857], [0.114, 9.061, 11.593], [1.267, 0.123, 5.231], [1.01, 3.009, 9.379], [5.297, 0.058, 7.714], [2.272, 2.344, 8.574], [1.971, 1.234, 7.444], [5.749, 4.013, 6.94], [7.004, 6.656, 6.145], [9.271, 8.348, 10.993], [10.072, 2.227, 24.334], [5.785, 2.034, 19.926], [4.815, 2.472, 17.196], [9.667, 6.114, 20.524], [7.939, 0.498, 21.107], [3.674, 3.976, 24.76], [2.232, 7.475, 23.238], [4.823, 5.724, 24.326], [1.86, 5.347, 14.501], [3.638, 1.924, 20.069], [6.32, 9.207, 19.658], [10.07, 5.726, 24.342], [6.072, 5.725, 22.742], [6.114, 0.474, 24.708], [8.063, 2.346, 20.221], [2.174, 4.034, 21.179], [8.923, 7.478, 24.769], [7.617, 7.234, 21.092], [8.926, 0.483, 24.768], [10.004, 8.073, 20.496], [8.924, 3.975, 24.764], [4.821, 9.222, 24.332], [8.128, 9.156, 20.399], [0.822, 9.22, 22.757], [4.738, 4.47, 20.605], [6.707, 3.233, 16.961], [9.592, 8.409, 17.114], [0.865, 3.978, 24.707], [2.209, 7.499, 21.191], [0.845, 5.726, 19.529], [10.006, 2.662, 20.169], [3.35, 9.223, 22.944], [0.449, 5.783, 16.318], [3.23, 9.255, 19.615], [1.386, 9.143, 20.331], [8.601, 2.228, 22.945], [0.866, 0.477, 24.707], [7.487, 7.477, 23.235], [4.823, 0.508, 21.274], [3.674, 7.475, 24.759], [10.073, 9.226, 24.344], [4.234, 3.503, 18.829], [8.6, 9.229, 22.958], [3.346, 5.725, 22.943], [4.763, 8.982, 20.769], [0.829, 2.226, 22.751], [1.627, 0.461, 21.055], [7.923, 2.447, 18.31], [0.82, 5.73, 22.755], [3.353, 2.224, 22.95], [6.115, 3.982, 24.707], [1.389, 2.367, 20.446], [3.675, 0.473, 24.763], [3.071, 5.775, 20.598], [7.644, 4.188, 21.032], [7.44, 1.152, 16.071], [6.095, 4.486, 18.442], [7.488, 0.478, 23.24], [1.953, 3.496, 14.247], [8.599, 5.728, 22.954], [6.114, 7.471, 24.703], [6.373, 5.61, 20.212], [7.485, 3.978, 23.235], [1.553, 4.867, 17.718], [4.821, 2.225, 24.339], [4.825, 6.974, 20.597], [6.075, 2.231, 22.756], [7.951, 4.304, 15.725], [0.864, 7.477, 24.716], [6.075, 9.221, 22.75], [2.236, 3.974, 23.234], [2.238, 0.474, 23.236], [1.939, 10.141, 14.808], [9.002, 9.841, 18.697], [6.223, 7.108, 17.928], [2.657, 0.528, 15.051], [3.315, 5.402, 18.671], [5.313, 7.45, 17.283], [8.538, 5.904, 18.971], [10.378, 2.28, 16.132], [4.404, 7.8, 16.675], [0.651, 9.377, 18.385], [7.243, 6.646, 15.253], [5.456, 1.743, 14.37], [6.522, 9.655, 15.345], [6.944, 0.17, 15.669], [10.248, 1.382, 15.43], [1.231, 9.261, 14.582], [2.061, 3.068, 18.592], [4.78, 1.466, 20.474], [8.854, 6.312, 16.677], [0.001, 3.17, 16.872], [3.838, 2.936, 15.182], [9.92, 9.184, 18.036], [0.258, 5.924, 13.482]]}, "structure_after_r2SCAN": {"cell_angstrom": [10.5, 10.5, 30.0], "elements": "Si O O O O O O Si O Si O O Si O Si Si O O O O O O O Si O Si Si Si O Si O O Si O Si O O O Si Si O O O O O O Si Si O O O O O O Si Si O O O O O Si Si O O O O Si O Si O Si Hf O O Hf O O Hf Hf Hf O O Hf O O Hf O O O O O O Hf Hf O O Hf O O O O O O O O Hf O O Hf O O Hf Hf O O Hf O O O O O O Hf O Hf O O O Hf O O O Hf Hf Hf Hf O O O O O Hf Hf C O O O O C O C O O O O O C O O O C Dy O Dy C O", "tags": "11101010101011101001100101010110001111101001011000011100110100110100000121111222111222112121221211121112111222122122121122212111121221212121222211111111111111111111111", "positions_angstrom": [[7.374, 4.17, 12.057], [2.375, 10.418, 11.416], [3.359, 5.884, 13.06], [4.388, 4.452, 6.116], [2.394, 7.684, 11.578], [7.135, 4.186, 6.049], [1.773, 2.601, 11.692], [8.097, 5.47, 6.425], [6.691, 2.736, 12.259], [2.338, 1.19, 5.861], [6.516, 0.94, 9.855], [5.652, 2.505, 7.494], [5.596, 7.5, 9.701], [7.049, 6.772, 9.782], [9.84, 5.562, 12.222], [0.326, 8.301, 8.486], [8.092, 9.435, 11.1], [5.387, 7.601, 8.094], [7.51, 8.94, 7.027], [6.215, 0.17, 12.323], [6.612, 5.269, 13.002], [2.685, 3.723, 7.829], [7.8, 0.941, 7.618], [1.372, 3.875, 10.722], [9.202, 10.196, 5.472], [5.648, 1.609, 12.787], [0.176, 9.542, 5.803], [3.237, 6.28, 11.486], [9.549, 5.746, 5.724], [2.864, 1.47, 11.258], [9.064, 6.907, 11.705], [5.148, 8.707, 5.832], [6.307, 1.23, 8.266], [0.181, 9.492, 7.418], [1.659, 9.002, 11.018], [3.034, 5.045, 16.15], [9.532, 8.119, 9.41], [4.539, 6.632, 10.566], [7.314, 5.303, 9.148], [5.132, 10.328, 6.088], [8.858, 4.341, 12.683], [1.743, 5.409, 5.888], [5.978, 4.854, 8.33], [2.592, 4.974, 10.716], [0.517, 6.892, 7.696], [3.27, 1.727, 9.688], [6.908, 5.486, 14.604], [0.481, 6.482, 6.122], [0.49, 7.967, 5.336], [2.345, 2.781, 5.403], [3.814, 0.568, 5.543], [5.646, 8.983, 10.34], [1.58, 8.764, 9.41], [0.115, 4.828, 11.008], [2.765, 4.144, 6.258], [6.256, 7.944, 6.764], [7.5, 4.366, 10.449], [5.694, 4.662, 15.321], [8.501, 5.274, 8.0], [4.162, 1.789, 12.15], [6.557, 0.323, 5.426], [7.849, 10.387, 6.356], [6.65, 10.132, 10.862], [0.137, 9.041, 11.599], [1.267, 0.123, 5.231], [1.012, 2.996, 9.387], [5.297, 0.058, 7.714], [2.272, 2.344, 8.574], [1.971, 1.234, 7.444], [5.749, 4.013, 6.94], [7.004, 6.656, 6.145], [9.285, 8.354, 10.991], [10.385, 2.678, 24.12], [6.083, 2.506, 19.738], [5.054, 2.836, 17.09], [9.797, 6.539, 20.314], [8.263, 0.934, 20.884], [3.988, 4.426, 24.547], [2.545, 7.925, 23.025], [5.136, 6.175, 24.113], [1.911, 5.483, 14.425], [3.938, 2.387, 19.932], [6.644, 9.646, 19.409], [10.384, 6.177, 24.129], [6.385, 6.176, 22.528], [6.427, 0.925, 24.494], [8.342, 2.798, 20.029], [2.479, 4.483, 20.967], [9.236, 7.928, 24.555], [7.897, 7.702, 20.895], [9.239, 0.934, 24.555], [10.289, 8.486, 20.288], [9.237, 4.426, 24.55], [5.134, 9.672, 24.119], [8.448, 9.602, 20.152], [1.135, 9.67, 22.543], [5.058, 4.917, 20.379], [6.933, 3.6, 16.8], [9.849, 8.768, 16.885], [1.178, 4.428, 24.493], [2.503, 7.922, 20.961], [0.865, 6.042, 19.294], [10.284, 3.067, 19.979], [3.663, 9.674, 22.731], [0.55, 6.023, 16.188], [3.536, 9.697, 19.394], [1.681, 9.553, 20.095], [8.915, 2.678, 22.731], [1.179, 0.927, 24.493], [7.801, 7.927, 23.022], [5.154, 0.947, 21.068], [3.987, 7.925, 24.546], [10.386, 9.676, 24.13], [4.453, 3.949, 18.624], [8.914, 9.679, 22.744], [3.659, 6.176, 22.73], [5.088, 9.442, 20.516], [1.142, 2.676, 22.538], [1.904, 0.873, 20.831], [8.22, 2.888, 18.132], [1.133, 6.18, 22.542], [3.666, 2.674, 22.737], [6.428, 4.432, 24.494], [1.66, 2.79, 20.283], [3.988, 0.923, 24.55], [3.437, 6.215, 20.441], [8.011, 4.706, 20.791], [7.578, 1.511, 15.933], [6.317, 4.941, 18.192], [7.802, 0.928, 23.027], [2.019, 3.618, 14.263], [8.913, 6.178, 22.74], [6.427, 7.922, 24.489], [6.673, 6.082, 19.929], [7.798, 4.428, 23.022], [1.684, 5.177, 17.592], [5.134, 2.675, 24.126], [5.145, 7.429, 20.372], [6.388, 2.682, 22.543], [8.124, 4.676, 15.546], [1.178, 7.928, 24.503], [6.388, 9.671, 22.536], [2.55, 4.425, 23.021], [2.551, 0.924, 23.022], [2.42, 10.49, 15.359], [9.37, 10.24, 18.471], [6.103, 7.598, 17.571], [2.869, 0.986, 15.772], [3.45, 5.816, 18.522], [5.227, 7.753, 16.817], [8.591, 6.461, 18.739], [10.623, 2.489, 15.913], [4.345, 7.932, 16.096], [0.984, 9.659, 18.121], [7.331, 6.966, 15.035], [5.449, 1.774, 14.357], [6.549, 9.965, 15.594], [6.998, 0.512, 15.722], [10.444, 1.586, 15.218], [1.971, 9.509, 14.96], [2.308, 3.412, 18.432], [5.088, 1.924, 20.284], [8.986, 6.717, 16.442], [0.263, 3.357, 16.68], [3.991, 3.197, 15.106], [10.239, 9.528, 17.794], [0.266, 5.993, 13.441]]}, "notes_on_the_results": {"known_limit": "Where our DFT code holds a lanthanide's 4f shell in the core, it uses pslibrary's PAW files with an added f projector. That projector was set by agreement with VASP, so a repeat in VASP isn't wholly independent. "}, "run_times": ["melt and quench of 2 cells with the learned potential PET-MAD, 64 runs (167 atoms): 2,157 to 5,094 s each on 4 vCPUs (AMD EPYC, Intel Xeon).", "r²SCAN relaxation in our DFT code, 122 runs (167 atoms): 182 to 1,385 s each on 16 vCPUs (AMD EPYC, Intel Xeon).", "HSE06 single point in our DFT code, 4 runs (167 atoms): 470 to 719 s each on 16 vCPUs (AMD EPYC).", "r²SCAN relaxation in our DFT code (167 atoms): 643 s on 16 vCPUs (AMD EPYC)."]}